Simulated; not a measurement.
{"formula": "CaMgSi2O6", "space_group": "C2/c", "property": "point defect", "of": {"defect": "Ca on Mg's site"}, "method": {"name": "r²SCAN supercell at one k-point, searched from several starting structures in PBEsol, relaxed in VASP, given its energies by single points in our DFT code, corrected for its size, and set against HSE06's band edges", "program": "VASP 6.6.1 for the supercells' structures, with our DFT code for their energies, our DFT code for the band edges and the permittivity, and pydefect 0.10.1 for the correction", "known_error": "This sort of defect wasn't checked systematically, but donors' levels deeper than 0.1 eV were 0.4 eV from measured ones on average, and anion vacancies' 0.6 eV; formation energies were 0.5 eV off for Schottky and Frenkel pairs, nearly all in halides, and a like calculation of neutral oxygen vacancies was 0.8 eV off. All those tests but the oxygen vacancies' had VASP's energies for the supercells, and not our DFT code's. The cells weren't relaxed again in our DFT code, which would usually change the energies only slightly."}, "notes": ["Charges from +2 to −2 were calculated, in a supercell of 80 atoms whose images lie 9.8 Å apart. There, at one mean-value k-point, away from Γ, VASP relaxed 17 defect structures with PBEsol, and then, with r²SCAN, the best at each charge that the defect held. A relaxation stops, often at its first step in the second functional, once it is predicted to gain under 4 meV more in the first or 8 meV in the second, and that gain is counted. One that runs out of steps may have up to 50 meV left. The size correction (after Kumagai and Oba) uses a static permittivity of 7.3 to 9.5 by axis.", "O₂ is taken as no richer than at 1000 K and 1 bar, and all else is at 0 K.", "An electron that might trap itself beside it wasn't sought. Only the nearest neighbours are listed, so longer bonds may be left out. HSE06 often makes so wide a gap too narrow, by a few tenths of an eV or, in the widest, by over 2 eV, so levels may lie further from one edge or both than is given, and one just inside the true gap may be missed. The edges' error also passes into the formation energies of charged states, and of those with a shallow or localised carrier.", "The remaining notes are on the crystal's structure and ground state.", "The gap in r²SCAN is typically 20 to 30% too narrow, by our tests."], "caution": "Some of these results are doubtful; see the notes after them.", "structure": {"cell": {"a": 9.759, "b": 8.907, "c": 5.26, "beta": 105.98}, "sites": [["Ca", "4e", 0, 0.1993, 0.25], ["Mg", "4e", 0, 0.5913, 0.25], ["Si", "8f", 0.2136, 0.0935, 0.7691], ["O", "8f", 0.1157, 0.4123, 0.1425], ["O", "8f", 0.1382, 0.2505, 0.6798], ["O", "8f", 0.1494, 0.0174, 0.0028]], "relaxed_in": "r²SCAN", "starting_structure": "a measured one from the Crystallography Open Database"}, "values": {"host_band_gap_eV": 7.01, "stable_charges": [0], "transition_levels": [], "formation_energy_with_fermi_level_at_valence_band_top_eV": {"0": 0.79}, "formation_energy_with_fermi_level_in_mid_gap_eV": 0.79, "growth_for_these_energies": {"favours_the_defect": "most", "chemical_potentials_from_elements_at_0_K_eV": {"Ca": -2.25, "Mg": -1.43}, "in_equilibrium_with": ["solid CaSiO₃ from the Materials Project"]}, "opposite_growth": {"chemical_potentials_from_elements_at_0_K_eV": {"Ca": -2.9, "Mg": -1.64}, "in_equilibrium_with": ["solid MgSiO₃ from the Materials Project"], "adds_to_formation_energy_eV": 0.43}}, "ground_state": {"method": "r²SCAN", "program": "our DFT code", "energy_above_hull_meV_per_atom": 0, "magnetic_order": "none"}, "notes_on_the_results": {"notes": ["Aligned by the mean electrostatic potential, HSE06's valence-band top lies 0.84 eV below r²SCAN's, and its conduction-band bottom 0.22 eV above r²SCAN's, whose gap is 5.95 eV with the supercell's settings. Unless it is said below, a deep level stays put while those edges move, so its depth changes by that edge's shift.", "The formation energies and levels are from single points in our DFT code with r²SCAN, at the same k-point, on the structures that VASP relaxed: the perfect cell's and the defect's at charges of +2 and 0, and also as the trapped hole distorts it. The elements' energies are our DFT code's too, as the chemical potentials are. The structures, the spins, the orbitals that decide which states count and the relaxation that follows a capture are VASP's. So are r²SCAN's own gap and band edges above, and the energy by which the perfect crystal traps a carrier, which therefore compares only roughly with the energies here.", "At a charge of 0, it has 6 O at 2.22 to 2.28 Å, where Mg had 6 O at 2.05 to 2.12 Å. At a charge of +1 the defect has the localised hole. 67% of its orbital is on one O, with 21% on another O nearby. The first O's bond to Si, of 1.59 Å, lengthens by 0.08 Å, its bond to Mg, of 2.04 Å, lengthens by 0.10 Å, and its bond to Ca, of 2.32 Å, lengthens by 0.26 Å. The O moves 0.20 Å relative to those neighbours.", "The following capture's numbers are only for information, and aren't settled, since the energy of one of its two charges isn't. At a charge of +1 the defect can capture an electron from the conduction-band bottom, which frees 6.06 eV. The atoms then move, by 2.4 amu^½ Å in mass-weighted distance, and give 1.55 eV to phonons, so the emission peaks at 4.52 eV. Of that relaxation, 0.45 eV is the correction for the cell's size, mostly for the ions' polarisation beyond it. The motion and its forces are only those within the cell. By the forces that set off that motion, the phonons' mean energy is 77 meV, and so the Huang–Rhys factor is 20. That makes the band 0.81 eV wide at half its height in the cold, and 0.85 eV at 300 K. The two states' parabolas cross 3.3 eV up, which is the classical barrier to capture without light. Any error in HSE06's gap passes into these energies.", "A hole traps itself beside it by 0.96 eV, and in the perfect crystal by 0.91 eV, both by VASP, so the defect hardly binds it, and the energy and levels at a charge of +1 aren't counted.", "These numbers aren't settled, and are only for information. With the Fermi level at the valence-band top, the formation energy came out at 1.09 eV at a charge of +2 and −0.16 eV at +1. A localised carrier's energy is from an orbital of the distorted cell without it, and moves with its band edge from r²SCAN to HSE06. Counted from the valence-band top, the runs put the level (+1/0) at 0.95 eV.", "The remaining notes are on the crystal's structure and ground state.", "Learned potentials relaxed some other structures of this formula and put them higher, and DFT didn't calculate them, so one may still be lower."]}, "run_times": {"this_property": ["Our DFT code, r²SCAN single point, 5 runs: from 6 s (20 atoms, 45 k-points) to 37 s (80 atoms, 1 k-point) on 4 vCPUs, summing to 2.1 min.", "Our DFT code, HSE06 single point (20 atoms, 30 k-points): 35 s on 16 vCPUs (AMD EPYC).", "Our DFT code, r²SCAN single point with band energies, 2 runs (20 atoms, 90 k-points): 21 s (bands at 4 k-points) and 23 s (bands at 14 k-points) on 4 vCPUs.", "Our DFT code, r²SCAN DFPT Γ-point phonons, permittivity and Born charges with their ground state (20 atoms, 45 k-points, further k-points of its own for the field's response): 82 s on 16 vCPUs (Intel Xeon).", "pydefect, finite-size charge corrections, 21 runs: 2 to 4 s each on 4 vCPUs (AMD EPYC), summing to 63 s.", "Its runs, timed or not, include those on the perfect crystal, and any on an element, but not those behind its hull of competing phases."]}}